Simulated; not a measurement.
{"material": "amorphous SiO₂/largely crystalline HfO₂ with an oxide layer of 75% Zr and 25% Pm", "family": "dipole layers between amorphous silica and largely crystalline hafnia", "design": {"dopant": "Zr", "codopant": "Pm", "share": 25}, "added_cations_1e14_per_cm2": {"Pm": 1.81, "Zr": 5.44}, "method": "Learned potentials made this structure. NEP89 quenched the two films, and PET-MAD relaxed them, and then, with every mass set to 25 u, melted the middle of the stack at 5000 K, held it at 3200 K for 4.5 ps, cooled it to 1400 K in 9 ps and then to 100 K, and relaxed it. r²SCAN in our DFT code at 500 eV (PAW, Γ point, dipole correction) then relaxed it for up to 12 steps, towards 0.12 eV/Å. Atoms tagged 0 stayed where the potentials put them, and those tagged 2 moved as one body. The undoped stacks' and crystalline oxides' values were calculated beforehand in our DFT code, with the same PAW files. A threshold shift is the vacuum step of a blank, which is the same stack with a layer of HfO₂, less this stack's. The learned potential is poor for open 4f shells, so it melted La in place of Pm, and only the DFT relaxation tells the two apart. There Pm is trivalent, with its 4f electrons held in the core, so their levels are left out of the gap.", "check_against_measurements": "This method missed its check: for six elements, differences between mean shifts were 0.32 V off, where 0.25 was allowed and predicting no change gives 0.44. That supports a large change's direction, and not its size. The other quantities are unchecked. No measured shift was compared for Pm. No measured shift was compared for Zr.", "limits": "There is no silicon channel, gate metal or fixed charge, and the layer was put at the interface by hand. The potentials have no explicit long-range electrostatics. PET-MAD's energies favour large dipoles more than r²SCAN's do, so it probably exaggerates differences between layers. The slab's free faces can set its gap. The melt's height is fixed by an assumed volume for each oxide, which the added thickness mostly repeats.", "note": "This is one small glass. Its step scatters from glass to glass by 0.6 to 1.2 V, depending on the layer, so only the mean of many is a prediction. A state's shares are as our DFT code divides it among the atoms, and another division would give other shares.", "caution": "Some of these results are doubtful; see the notes after them.", "zero_of_the_shifts": "The blank only adds HfO₂ to HfO₂, which should shift nothing, yet its vacuum step lies 0.26 ± 0.05 V from that of the stack with no layer, for an unknown cause. So the zero of these shifts is unsure by about that much, and those from the blank were mostly more negative than the measured ones. This layer's mean shift is negative from the blank and positive from the stack with no layer, so the calculation doesn't show which way it moves a threshold.", "threshold_shift_of_all_cells_V": {"mean": -0.224, "standard_error": 0.069, "cells": 126, "mean_from_the_stack_with_no_layer": 0.037}, "r2SCAN": {"vacuum_step_hafnia_less_silica_eV": -0.132, "slab_gap_eV": 3.559, "highest_filled_state_shares": {"O": 0.96, "Si": 0.0, "Hf": 0.04, "Zr": 0.0, "Pm": 0.0}, "lowest_empty_state_shares": {"O": 0.34, "Si": 0.01, "Hf": 0.11, "Zr": 0.52, "Pm": 0.02}, "threshold_shift_V": -1.135, "largest_force_left_eV_per_angstrom": 0.085, "dopants": {"Pm": {"effective_coordination_number": 7.13, "oxygen_bond_angstrom": 2.439, "share_of_its_oxygens_on_Si": 0.29, "share_of_its_oxygens_on_Hf": 0.64}, "Zr": {"effective_coordination_number": 4.95, "oxygen_bond_angstrom": 2.053, "share_of_its_oxygens_on_Si": 0.5, "share_of_its_oxygens_on_Hf": 0.46}}, "Si_O_Si_bridges": 40, "oxygens_on_one_Si": 15, "O_O_bonds": 0}, "structure_from_the_learned_potentials": {"cell_angstrom": [10.5, 10.5, 29.0], "elements": "O O Si O O O O O O Si Si O Si Si Si O O O Si O O O Si O O O Si Si O O Si O O O Si O Si O O Si O O O O O Si O Si O Si Si O O Si Si Si O O O O O Si O O O O Si Si O O O O Hf O O Hf Hf O O Hf O O O Hf O O O O O O O O O Hf O O O Hf Hf O O Hf O Hf O O Hf O Hf O Hf O O O Hf O Hf Hf O O O O O Hf Hf O Hf Hf Hf Hf O O O O O O Hf O O O O Hf O O O O O O O O O Zr O O O Zr Zr Zr O Pm Zr O Zr O Pm O O", "tags": "01111011100000101111101111100001011011100010001001100011011011101101010121122121111122211211222211222111122221212111122222112112111111221122222211111111111111111111111", "positions_angstrom": [[4.499, 5.243, 7.908], [1.971, 2.325, 9.409], [4.314, 3.053, 11.582], [7.366, 10.394, 14.884], [9.707, 6.782, 11.997], [5.368, 9.921, 7.737], [1.046, 4.032, 14.118], [1.194, 2.473, 11.864], [7.131, 7.408, 15.877], [0.792, 3.009, 8.558], [7.914, 2.068, 6.284], [8.447, 5.785, 8.417], [2.76, 0.124, 5.543], [0.438, 2.083, 5.773], [7.656, 5.988, 9.819], [2.792, 8.955, 5.13], [8.416, 4.736, 15.199], [7.77, 7.504, 10.435], [2.685, 4.272, 14.026], [9.961, 4.284, 17.664], [8.576, 8.87, 13.027], [0.823, 3.657, 5.388], [3.175, 8.12, 10.443], [6.048, 0.992, 9.748], [6.102, 5.743, 9.756], [8.165, 2.104, 10.73], [0.789, 9.201, 11.301], [3.788, 9.513, 7.931], [1.086, 4.467, 7.839], [6.609, 2.054, 5.278], [2.963, 7.455, 5.961], [3.688, 6.678, 9.975], [4.731, 3.863, 5.653], [5.879, 2.696, 11.797], [4.562, 5.424, 9.5], [4.02, 1.155, 5.125], [2.044, 1.603, 10.852], [9.449, 3.608, 12.452], [3.632, 3.571, 12.941], [8.201, 5.135, 6.96], [9.337, 1.757, 5.53], [6.716, 5.608, 6.391], [3.62, 1.638, 11.211], [8.079, 3.522, 6.988], [2.84, 0.066, 7.162], [6.01, 0.874, 8.153], [3.609, 8.447, 11.96], [5.057, 2.26, 5.811], [9.622, 5.495, 6.19], [9.064, 3.431, 10.866], [6.729, 1.496, 11.116], [3.342, 8.028, 7.438], [1.396, 0.926, 5.083], [5.08, 5.308, 6.378], [10.035, 8.543, 14.018], [6.314, 6.674, 14.681], [7.493, 1.018, 7.474], [1.549, 8.033, 10.5], [1.458, 0.097, 10.948], [1.676, 6.366, 5.978], [4.144, 4.135, 10.382], [7.884, 10.454, 13.372], [10.075, 3.313, 9.609], [4.261, 6.503, 5.58], [3.604, 9.382, 9.529], [2.891, 5.851, 13.771], [0.707, 5.04, 6.327], [8.871, 8.02, 11.477], [0.707, 1.94, 7.355], [9.743, 9.201, 10.808], [5.08, 1.998, 7.424], [6.866, 0.233, 12.148], [9.172, 4.703, 22.378], [5.62, 9.889, 20.159], [7.652, 9.808, 17.692], [3.921, 2.116, 23.483], [7.421, 2.117, 23.485], [0.788, 8.8, 12.946], [5.67, 6.065, 23.858], [4.067, 7.885, 19.743], [1.926, 3.805, 18.118], [3.79, 0.12, 15.506], [8.424, 7.295, 18.968], [4.128, 2.004, 16.34], [0.417, 8.839, 22.102], [9.173, 3.261, 23.907], [3.92, 8.839, 22.099], [4.909, 3.551, 17.542], [7.423, 4.764, 17.974], [3.924, 6.117, 21.9], [9.153, 0.903, 13.268], [9.877, 1.084, 18.093], [7.415, 8.838, 22.1], [9.165, 9.951, 22.385], [7.418, 6.119, 21.9], [9.166, 0.817, 23.858], [2.254, 4.72, 20.356], [0.579, 8.739, 19.627], [5.668, 9.955, 22.388], [7.425, 3.588, 22.092], [2.17, 3.258, 23.901], [8.717, 2.827, 18.698], [5.084, 0.816, 17.743], [5.28, 1.315, 19.601], [0.564, 6.715, 18.68], [0.421, 6.119, 21.898], [5.673, 4.705, 22.376], [5.669, 0.82, 23.864], [0.417, 7.362, 23.488], [9.262, 9.564, 20.244], [3.919, 7.363, 23.488], [3.543, 6.231, 18.5], [9.164, 8.507, 23.912], [7.03, 2.162, 19.504], [0.493, 4.828, 19.503], [2.201, 7.888, 20.325], [7.248, 5.745, 19.722], [0.419, 2.116, 23.482], [2.168, 6.063, 23.854], [3.923, 3.587, 22.09], [2.169, 0.816, 23.855], [0.416, 0.868, 21.899], [7.177, 6.364, 13.324], [7.51, 9.003, 19.496], [7.415, 7.363, 23.489], [7.892, 2.292, 16.863], [0.968, 3.794, 16.339], [2.168, 9.95, 22.383], [2.125, 7.258, 17.328], [3.838, 4.311, 19.107], [5.542, 4.702, 20.188], [9.004, 4.715, 20.183], [0.053, 2.783, 19.71], [1.726, 10.374, 19.953], [3.926, 0.868, 21.901], [2.168, 8.506, 23.911], [1.515, 1.621, 19.049], [2.077, 1.386, 17.098], [7.416, 0.869, 21.902], [0.421, 3.588, 22.088], [5.666, 8.51, 23.917], [2.172, 4.702, 22.376], [9.169, 6.065, 23.856], [5.671, 3.263, 23.903], [9.849, 7.036, 14.533], [5.67, 2.412, 15.257], [10.106, 9.576, 15.264], [10.302, 2.163, 15.629], [1.552, 0.725, 14.12], [0.996, 8.983, 17.63], [3.809, 8.623, 17.943], [6.611, 3.89, 16.199], [8.238, 4.846, 10.808], [5.621, 5.329, 15.211], [1.212, 5.813, 16.28], [3.24, 7.724, 13.743], [0.224, 2.096, 13.567], [8.935, 5.431, 13.377], [5.113, 7.788, 14.384], [5.603, 9.359, 16.382], [1.798, 10.297, 15.812], [2.356, 8.288, 15.469], [8.891, 0.65, 16.423], [6.063, 7.428, 19.715], [9.156, 6.48, 16.824], [2.984, 3.593, 15.492], [3.46, 2.255, 19.547]]}, "structure_after_r2SCAN": {"cell_angstrom": [10.5, 10.5, 29.0], "elements": "O O Si O O O O O O Si Si O Si Si Si O O O Si O O O Si O O O Si Si O O Si O O O Si O Si O O Si O O O O O Si O Si O Si Si O O Si Si Si O O O O O Si O O O O Si Si O O O O Hf O O Hf Hf O O Hf O O O Hf O O O O O O O O O Hf O O O Hf Hf O O Hf O Hf O O Hf O Hf O Hf O O O Hf O Hf Hf O O O O O Hf Hf O Hf Hf Hf Hf O O O O O O Hf O O O O Hf O O O O O O O O O Zr O O O Zr Zr Zr O Pm Zr O Zr O Pm O O", "tags": "01111011100000101111101111100001011011100010001001100011011011101101010121122121111122211211222211222111122221212111122222112112111111221122222211111111111111111111111", "positions_angstrom": [[4.499, 5.243, 7.908], [2.023, 2.364, 9.363], [4.461, 3.048, 11.533], [7.644, 10.531, 14.921], [9.923, 6.818, 12.006], [5.368, 9.921, 7.737], [1.347, 4.16, 14.104], [1.397, 2.586, 11.858], [7.588, 7.573, 15.979], [0.792, 3.009, 8.558], [7.914, 2.068, 6.284], [8.447, 5.785, 8.417], [2.76, 0.124, 5.543], [0.438, 2.083, 5.773], [7.713, 6.014, 9.848], [2.792, 8.955, 5.13], [8.806, 4.854, 15.292], [7.905, 7.497, 10.525], [2.989, 4.361, 14.009], [10.37, 4.417, 17.672], [8.787, 8.923, 13.113], [0.823, 3.657, 5.388], [3.266, 8.134, 10.473], [6.159, 0.977, 9.749], [6.144, 5.885, 9.738], [8.299, 2.102, 10.778], [0.881, 9.297, 11.322], [3.788, 9.513, 7.931], [1.086, 4.467, 7.839], [6.609, 2.054, 5.278], [2.963, 7.455, 5.961], [3.699, 6.678, 9.967], [4.731, 3.863, 5.653], [6.007, 2.664, 11.78], [4.627, 5.464, 9.492], [4.02, 1.155, 5.125], [2.154, 1.673, 10.813], [9.626, 3.686, 12.461], [3.83, 3.586, 12.899], [8.201, 5.135, 6.96], [9.337, 1.757, 5.53], [6.716, 5.608, 6.391], [3.739, 1.66, 11.122], [8.079, 3.522, 6.988], [2.84, 0.066, 7.162], [6.01, 0.874, 8.153], [3.842, 8.44, 11.946], [5.057, 2.26, 5.811], [9.622, 5.495, 6.19], [9.14, 3.466, 10.909], [6.866, 1.469, 11.118], [3.342, 8.028, 7.438], [1.396, 0.926, 5.083], [5.08, 5.308, 6.378], [10.275, 8.67, 14.086], [6.751, 6.832, 14.808], [7.493, 1.018, 7.474], [1.652, 8.101, 10.578], [1.522, 0.189, 10.909], [1.676, 6.366, 5.978], [4.298, 4.147, 10.355], [8.126, 10.534, 13.397], [10.127, 3.335, 9.633], [4.261, 6.503, 5.58], [3.645, 9.393, 9.529], [3.319, 5.925, 13.784], [0.707, 5.04, 6.327], [9.024, 8.033, 11.544], [0.707, 1.94, 7.355], [9.832, 9.238, 10.832], [5.08, 1.998, 7.424], [7.068, 0.24, 12.183], [9.669, 4.862, 22.361], [6.098, 10.039, 20.142], [8.005, 9.971, 17.71], [4.417, 2.275, 23.467], [7.917, 2.276, 23.469], [0.922, 8.974, 12.953], [6.166, 6.224, 23.842], [4.549, 7.97, 19.729], [2.34, 3.921, 18.109], [4.192, 0.219, 15.498], [8.854, 7.429, 18.885], [4.534, 2.12, 16.3], [0.913, 8.998, 22.085], [9.67, 3.42, 23.891], [4.417, 8.997, 22.082], [5.307, 3.646, 17.534], [7.866, 4.897, 17.991], [4.421, 6.276, 21.883], [9.416, 0.956, 13.244], [10.27, 1.202, 18.09], [7.911, 8.996, 22.084], [9.662, 10.11, 22.368], [7.915, 6.278, 21.883], [9.662, 0.976, 23.841], [2.718, 4.853, 20.341], [1.061, 8.88, 19.62], [6.165, 10.114, 22.371], [7.921, 3.747, 22.075], [2.666, 3.417, 23.884], [9.136, 2.973, 18.71], [5.509, 0.937, 17.699], [5.707, 1.432, 19.564], [0.997, 6.857, 18.662], [0.917, 6.278, 21.882], [6.17, 4.864, 22.36], [6.166, 0.979, 23.848], [0.914, 7.521, 23.471], [9.738, 9.678, 20.222], [4.415, 7.522, 23.471], [3.972, 6.327, 18.479], [9.661, 8.666, 23.896], [7.433, 2.318, 19.503], [0.954, 4.957, 19.492], [2.685, 8.023, 20.277], [7.719, 5.9, 19.721], [0.915, 2.274, 23.465], [2.665, 6.222, 23.838], [4.419, 3.746, 22.073], [2.665, 0.975, 23.838], [0.913, 1.027, 21.882], [7.563, 6.444, 13.44], [7.973, 9.129, 19.504], [7.912, 7.521, 23.472], [8.261, 2.423, 16.906], [1.344, 3.901, 16.34], [2.665, 10.109, 22.366], [2.56, 7.356, 17.316], [4.296, 4.429, 19.119], [6.0, 4.862, 20.165], [9.473, 4.87, 20.172], [0.49, 2.914, 19.698], [2.196, 10.517, 19.929], [4.423, 1.027, 21.884], [2.665, 8.665, 23.894], [1.95, 1.76, 19.025], [2.459, 1.517, 17.06], [7.912, 1.027, 21.885], [0.917, 3.747, 22.071], [6.162, 8.668, 23.9], [2.669, 4.861, 22.36], [9.666, 6.224, 23.84], [6.168, 3.422, 23.886], [10.19, 7.155, 14.599], [6.052, 2.591, 15.22], [10.404, 9.698, 15.327], [10.618, 2.316, 15.617], [1.854, 0.844, 14.134], [1.51, 9.124, 17.616], [4.342, 8.691, 17.905], [7.001, 4.017, 16.237], [8.254, 4.829, 10.797], [6.004, 5.528, 15.358], [1.588, 5.924, 16.288], [3.726, 7.792, 13.785], [0.483, 2.17, 13.584], [9.32, 5.511, 13.476], [5.577, 7.969, 14.458], [6.024, 9.501, 16.415], [2.216, 10.391, 15.802], [2.751, 8.367, 15.43], [9.233, 0.764, 16.47], [6.543, 7.574, 19.771], [9.576, 6.524, 16.86], [3.325, 3.68, 15.462], [3.886, 2.374, 19.525]]}, "notes_on_the_results": {"known_limit": "Where our DFT code holds a lanthanide's 4f shell in the core, it uses pslibrary's PAW files with an added f projector. That projector was set by agreement with VASP, so a repeat in VASP isn't wholly independent. "}, "run_times": ["melt and quench of 2 cells with the learned potential PET-MAD, 64 runs (167 atoms): 2,367 to 5,759 s each on 4 vCPUs (AMD EPYC, Intel Xeon).", "r²SCAN relaxation in our DFT code, 127 runs (167 atoms): 127 to 958 s each on 16 vCPUs (AMD EPYC, Intel Xeon).", "HSE06 single point in our DFT code, 4 runs (167 atoms): 510 to 1,216 s each on 16 vCPUs (AMD EPYC, Intel Xeon)."]}